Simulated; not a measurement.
{"formula": "CaZn2F6", "space_group": "P-31m", "property": "Bader charges", "method": {"name": "r²SCAN, with Bader's analysis of the density", "program": "our DFT code", "known_error": "In our tests on over 100 crystals, our DFT code's and VASP's mean charges of an element differed by 0.01 e in the median, and by about 0.3 e at most, in perchlorates, where our DFT code's match a calculation with all the electrons."}, "notes": ["A Bader charge is not an oxidation state: in a salt it's usually smaller, and in an alloy it also counts how the atoms share the space.", "Our own script averages the atoms' charges, and gives any maximum of the density on a bond between two like atoms of a non-metal or metalloid to those atoms.", "The remaining notes are on the crystal's structure and ground state.", "The gap of a halide in r²SCAN is typically 25 to 35% too narrow, by our tests."], "structure": {"cell": {"a": 5.25, "c": 4.883}, "sites": [["Ca", "1a", 0, 0, 0], ["Zn", "2d", "1/3", "2/3", 0.5], ["F", "6k", 0.3516, 0, 0.2746]], "relaxed_in": "r²SCAN", "starting_structure": "a calculated one from the Alexandria database"}, "values": {"mean_charges_e": {"Ca": 1.71, "Zn": 1.51, "F": -0.79}, "mean_basin_volumes_Å3": {"Ca": 12.1, "Zn": 8.5, "F": 14.6}}, "ground_state": {"method": "r²SCAN", "program": "our DFT code", "energy_above_hull_meV_per_atom": 17, "magnetic_order": "none"}, "run_times": {"this_property": ["Our DFT code, r²SCAN single point with Bader charges (9 atoms, 392 k-points): 10 s on 4 vCPUs (AMD EPYC)."]}}